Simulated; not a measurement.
{"series": "Ions by the loss of Cl from MCl2, in the gas", "what_changes": "the central atom, M", "about": "These values are gathered from the members' own records, and the series may have further members that aren't given here. A pair of members is compared in the methods that have both. The methods disagree on it if two put it in opposite orders, each by more than any stated margin, and it's otherwise too close to tell if one is within that margin. Signs are counted likewise. A percentage is null where the mean size is within the margin. Agreement between methods doesn't show that they're right.", "quantities": [{"quantity": "the threshold at 0 K of dissociative attachment, with the electron on what is lost, in eV", "methods_and_checks": ["A threshold is the least energy that an electron has to bring for the parts at rest, with no barrier or resonance calculated, and a negative one means that the step gives out energy. Single points in PySCF, in a triple-zeta basis with diffuse functions (quadruple zeta for CCSD(T)), on ωB97X-D3(BJ) structures, with a shared spin–orbit shift and, unless the value is vertical, zero-point energy. A member may never have been made. Each ion has the lowest form that any start reached. Other isomers weren't searched for, and may lie lower. Thresholds of attachment aren't checked against measurements."], "members": [{"member": "e⁻ + BeCl2 → BeCl + Cl⁻", "ωB97M-V": 2.08, "PBE0-D3(BJ)": 1.91, "r²SCAN-D4": 1.87, "B2GP-PLYP-D3(BJ)": 1.94, "CCSD(T)": 2.05}, {"member": "e⁻ + CaCl2 → CaCl + Cl⁻", "ωB97M-V": 1.43, "PBE0-D3(BJ)": 1.33, "r²SCAN-D4": 1.41, "B2GP-PLYP-D3(BJ)": 1.3, "CCSD(T)": 1.45}, {"member": "e⁻ + SrCl2 → SrCl + Cl⁻", "ωB97M-V": 1.37, "PBE0-D3(BJ)": 1.26, "r²SCAN-D4": 1.34, "B2GP-PLYP-D3(BJ)": 1.26, "CCSD(T)": 1.32}, {"member": "e⁻ + BaCl2 → BaCl + Cl⁻", "ωB97M-V": 1.5, "PBE0-D3(BJ)": 1.4, "r²SCAN-D4": 1.47, "B2GP-PLYP-D3(BJ)": 1.35, "CCSD(T)": 1.41}, {"member": "e⁻ + ScCl2 → ScCl + Cl⁻", "note": "The methods disagree on the spin of ScCl: the triplet is lower in PBE0-D3(BJ) and r²SCAN-D4, by up to 0.09 eV. The relaxed ScCl is taken as the singlet in every method. In ωB97M-V, ScCl is a mixture of spins (⟨S²⟩ is 0.41, against 0.00 for a pure singlet), and no energy is corrected for that.", "ωB97M-V": 1.38, "PBE0-D3(BJ)": 1.45, "r²SCAN-D4": 1.51, "B2GP-PLYP-D3(BJ)": 1.45, "CCSD(T)": 1.3}, {"member": "e⁻ + YCl2 → YCl + Cl⁻", "ωB97M-V": 1.28, "PBE0-D3(BJ)": 1.58, "r²SCAN-D4": 1.81, "B2GP-PLYP-D3(BJ)": 1.43, "CCSD(T)": 1.27}, {"member": "e⁻ + LaCl2 → LaCl + Cl⁻", "note": "The methods disagree on the spin of LaCl: the triplet is lower in r²SCAN-D4, by up to 0.02 eV. The relaxed LaCl is taken as the singlet in every method. In ωB97M-V, LaCl is a mixture of spins (⟨S²⟩ is 0.33, against 0.00 for a pure singlet), and no energy is corrected for that.", "ωB97M-V": 1.6, "PBE0-D3(BJ)": 1.68, "r²SCAN-D4": 1.64, "B2GP-PLYP-D3(BJ)": 1.73, "CCSD(T)": 1.6}, {"member": "e⁻ + LuCl2 → LuCl + Cl⁻", "ωB97M-V": 0.75, "PBE0-D3(BJ)": 1.03, "r²SCAN-D4": 1.29, "B2GP-PLYP-D3(BJ)": 0.86, "CCSD(T)": 0.81}, {"member": "e⁻ + ZrCl2 → ZrCl + Cl⁻", "note": "The doublet of ZrCl lies too close to its quartet to be sure of its spin.", "ωB97M-V": 1.77, "PBE0-D3(BJ)": 1.74, "r²SCAN-D4": 1.72, "B2GP-PLYP-D3(BJ)": 1.94, "CCSD(T)": 1.92}, {"member": "e⁻ + HfCl2 → HfCl + Cl⁻", "note": "In the reference determinant of CCSD(T), HfCl2 is a mixture of spins (⟨S²⟩ is 0.51, against 0.00 for a pure singlet), which makes CCSD(T) and B2GP-PLYP-D3(BJ) less sure. In the reference determinant of B2GP-PLYP-D3(BJ), HfCl is a mixture of spins (⟨S²⟩ is 0.90, against 0.75 for a pure doublet), which makes B2GP-PLYP-D3(BJ) less sure.", "ωB97M-V": 1.67, "PBE0-D3(BJ)": 1.73, "r²SCAN-D4": 1.83, "B2GP-PLYP-D3(BJ)": 1.73, "CCSD(T)": 1.63}, {"member": "e⁻ + VCl2 → VCl + Cl⁻", "ωB97M-V": 1.15, "PBE0-D3(BJ)": 1.19, "r²SCAN-D4": 1.18, "B2GP-PLYP-D3(BJ)": 1.28, "CCSD(T)": 1.46}, {"member": "e⁻ + NbCl2 → NbCl + Cl⁻", "ωB97M-V": 1.42, "PBE0-D3(BJ)": 1.43, "r²SCAN-D4": 1.42, "B2GP-PLYP-D3(BJ)": 1.6, "CCSD(T)": 1.6}, {"member": "e⁻ + TaCl2 → TaCl + Cl⁻", "note": "The methods disagree on the spin of TaCl2: the doublet is lower in ωB97M-V, by up to 0.03 eV. The relaxed TaCl2 is taken as the quartet in every method. The methods disagree on the spin of TaCl: the quintet is lower in PBE0-D3(BJ) and r²SCAN-D4, by up to 0.22 eV. The relaxed TaCl is taken as the triplet in every method. Its own record has more doubts.", "ωB97M-V": 1.33, "PBE0-D3(BJ)": 1.76, "r²SCAN-D4": 1.88, "B2GP-PLYP-D3(BJ)": 1.64, "CCSD(T)": 1.48}, {"member": "e⁻ + CrCl2 → CrCl + Cl⁻", "ωB97M-V": 0.22, "PBE0-D3(BJ)": 0.23, "r²SCAN-D4": 0.26, "B2GP-PLYP-D3(BJ)": 0.24, "CCSD(T)": 0.4}, {"member": "e⁻ + MoCl2 → MoCl + Cl⁻", "ωB97M-V": 0.35, "PBE0-D3(BJ)": 0.38, "r²SCAN-D4": 0.39, "B2GP-PLYP-D3(BJ)": 0.44, "CCSD(T)": 0.39}, {"member": "e⁻ + WCl2 → WCl + Cl⁻", "note": "The triplet of WCl2 lies too close to its quintet to be sure of its spin.", "ωB97M-V": 0.97, "PBE0-D3(BJ)": 0.97, "r²SCAN-D4": 0.98, "B2GP-PLYP-D3(BJ)": 1.08, "CCSD(T)": 0.96}, {"member": "e⁻ + MnCl2 → MnCl + Cl⁻", "ωB97M-V": 1.02, "PBE0-D3(BJ)": 0.96, "r²SCAN-D4": 0.94, "B2GP-PLYP-D3(BJ)": 0.97, "CCSD(T)": 0.98}, {"member": "e⁻ + ReCl2 → ReCl + Cl⁻", "note": "The methods disagree on the spin of ReCl: in CCSD(T) the septet, at the anion's structure, is 0.11 eV below the relaxed quintet that is given, in electronic energy. The methods disagree on the spin of ReCl: the septet is lower in PBE0-D3(BJ) and r²SCAN-D4, by up to 0.31 eV. The relaxed ReCl is taken as the quintet in every method.", "ωB97M-V": 0.67, "PBE0-D3(BJ)": 1.1, "r²SCAN-D4": 1.2, "B2GP-PLYP-D3(BJ)": 0.89, "CCSD(T)": 0.89}, {"member": "e⁻ + FeCl2 → FeCl + Cl⁻", "note": "The methods disagree on the spin of FeCl: the quartet is lower in ωB97M-V, by up to 0.14 eV. The relaxed FeCl is taken as the sextet in every method.", "ωB97M-V": 1.22, "PBE0-D3(BJ)": 1.12, "r²SCAN-D4": 1.17, "B2GP-PLYP-D3(BJ)": 1.11, "CCSD(T)": 1.16}, {"member": "e⁻ + RuCl2 → RuCl + Cl⁻", "ωB97M-V": 0.23, "PBE0-D3(BJ)": 0.48, "r²SCAN-D4": 0.65, "B2GP-PLYP-D3(BJ)": 0.41, "CCSD(T)": 0.53}, {"member": "e⁻ + CoCl2 → CoCl + Cl⁻", "note": "In the reference determinant of CCSD(T), CoCl is a mixture of spins (⟨S²⟩ is 2.62, against 2.00 for a pure triplet), which makes CCSD(T) and B2GP-PLYP-D3(BJ) less sure. In B2GP-PLYP-D3(BJ), CoCl slid away from the electronic state that it started in.", "ωB97M-V": 0.57, "PBE0-D3(BJ)": 0.73, "r²SCAN-D4": 0.77, "B2GP-PLYP-D3(BJ)": 1.09, "CCSD(T)": 0.9}, {"member": "e⁻ + RhCl2 → RhCl + Cl⁻", "ωB97M-V": -0.52, "PBE0-D3(BJ)": -0.3, "r²SCAN-D4": -0.09, "B2GP-PLYP-D3(BJ)": -0.52, "CCSD(T)": -0.34}, {"member": "e⁻ + IrCl2 → IrCl + Cl⁻", "ωB97M-V": 0.33, "PBE0-D3(BJ)": 0.5, "r²SCAN-D4": 0.61, "B2GP-PLYP-D3(BJ)": 0.4, "CCSD(T)": 0.44}, {"member": "e⁻ + NiCl2 → NiCl + Cl⁻", "note": "In the reference determinant of B2GP-PLYP-D3(BJ), NiCl is a mixture of spins (⟨S²⟩ is 1.59, against 0.75 for a pure doublet), which makes B2GP-PLYP-D3(BJ) less sure. In ωB97M-V and B2GP-PLYP-D3(BJ), NiCl slid away from the electronic state that it started in.", "ωB97M-V": 0.15, "PBE0-D3(BJ)": 0.38, "r²SCAN-D4": 0.71, "B2GP-PLYP-D3(BJ)": 0.77, "CCSD(T)": 0.4}, {"member": "e⁻ + PdCl2 → PdCl + Cl⁻", "ωB97M-V": -1.51, "PBE0-D3(BJ)": -1.15, "r²SCAN-D4": -0.84, "B2GP-PLYP-D3(BJ)": -1.4, "CCSD(T)": -1.34}, {"member": "e⁻ + PtCl2 → PtCl + Cl⁻", "ωB97M-V": -0.25, "PBE0-D3(BJ)": 0.13, "r²SCAN-D4": 0.57, "B2GP-PLYP-D3(BJ)": -0.02, "CCSD(T)": 0.03}, {"member": "e⁻ + CuCl2 → CuCl + Cl⁻", "note": "The double hybrid lies 0.62 eV outside the other functionals' range for this value. Either side may be wrong, as where one determinant describes a species badly.", "ωB97M-V": -1.05, "PBE0-D3(BJ)": -0.76, "r²SCAN-D4": -0.37, "B2GP-PLYP-D3(BJ)": -1.67, "CCSD(T)": -1.04}, {"member": "e⁻ + AuCl2 → AuCl + Cl⁻", "ωB97M-V": -1.23, "PBE0-D3(BJ)": -0.87, "r²SCAN-D4": -0.55, "B2GP-PLYP-D3(BJ)": -1.06, "CCSD(T)": -1.17}, {"member": "e⁻ + ZnCl2 → ZnCl + Cl⁻", "ωB97M-V": 0.82, "PBE0-D3(BJ)": 0.8, "r²SCAN-D4": 0.79, "B2GP-PLYP-D3(BJ)": 0.8, "CCSD(T)": 0.95}, {"member": "e⁻ + CdCl2 → CdCl + Cl⁻", "ωB97M-V": 0.38, "PBE0-D3(BJ)": 0.32, "r²SCAN-D4": 0.28, "B2GP-PLYP-D3(BJ)": 0.3, "CCSD(T)": 0.34}, {"member": "e⁻ + BCl2 → BCl + Cl⁻", "ωB97M-V": -0.21, "PBE0-D3(BJ)": 0.25, "r²SCAN-D4": 0.33, "B2GP-PLYP-D3(BJ)": 0.01, "CCSD(T)": -0.23}, {"member": "e⁻ + AlCl2 → AlCl + Cl⁻", "ωB97M-V": -0.74, "PBE0-D3(BJ)": -0.41, "r²SCAN-D4": -0.24, "B2GP-PLYP-D3(BJ)": -0.52, "CCSD(T)": -0.57}, {"member": "e⁻ + GaCl2 → GaCl + Cl⁻", "ωB97M-V": -1.62, "PBE0-D3(BJ)": -1.41, "r²SCAN-D4": -1.33, "B2GP-PLYP-D3(BJ)": -1.5, "CCSD(T)": -1.57}, {"member": "e⁻ + InCl2 → InCl + Cl⁻", "ωB97M-V": -1.71, "PBE0-D3(BJ)": -1.6, "r²SCAN-D4": -1.52, "B2GP-PLYP-D3(BJ)": -1.75, "CCSD(T)": -1.76}, {"member": "e⁻ + CCl2 → CCl + Cl⁻", "ωB97M-V": -0.23, "PBE0-D3(BJ)": -0.16, "r²SCAN-D4": -0.22, "B2GP-PLYP-D3(BJ)": -0.3, "CCSD(T)": -0.26}, {"member": "e⁻ + SiCl2 → SiCl + Cl⁻", "ωB97M-V": 0.96, "PBE0-D3(BJ)": 0.88, "r²SCAN-D4": 0.86, "B2GP-PLYP-D3(BJ)": 0.87, "CCSD(T)": 0.89}, {"member": "e⁻ + GeCl2 → GeCl + Cl⁻", "ωB97M-V": 0.48, "PBE0-D3(BJ)": 0.55, "r²SCAN-D4": 0.55, "B2GP-PLYP-D3(BJ)": 0.53, "CCSD(T)": 0.5}, {"member": "e⁻ + SnCl2 → SnCl + Cl⁻", "ωB97M-V": 0.33, "PBE0-D3(BJ)": 0.4, "r²SCAN-D4": 0.4, "B2GP-PLYP-D3(BJ)": 0.4, "CCSD(T)": 0.37}, {"member": "e⁻ + PbCl2 → PbCl + Cl⁻", "ωB97M-V": -0.22, "PBE0-D3(BJ)": -0.12, "r²SCAN-D4": -0.12, "B2GP-PLYP-D3(BJ)": -0.13, "CCSD(T)": -0.16}, {"member": "e⁻ + NCl2 → NCl + Cl⁻", "ωB97M-V": -1.63, "PBE0-D3(BJ)": -1.53, "r²SCAN-D4": -1.58, "B2GP-PLYP-D3(BJ)": -1.68, "CCSD(T)": -1.64}, {"member": "e⁻ + PCl2 → PCl + Cl⁻", "ωB97M-V": -0.19, "PBE0-D3(BJ)": -0.15, "r²SCAN-D4": -0.19, "B2GP-PLYP-D3(BJ)": -0.27, "CCSD(T)": -0.3}, {"member": "e⁻ + AsCl2 → AsCl + Cl⁻", "ωB97M-V": -0.41, "PBE0-D3(BJ)": -0.31, "r²SCAN-D4": -0.33, "B2GP-PLYP-D3(BJ)": -0.41, "CCSD(T)": -0.46}, {"member": "e⁻ + SbCl2 → SbCl + Cl⁻", "ωB97M-V": -0.36, "PBE0-D3(BJ)": -0.27, "r²SCAN-D4": -0.3, "B2GP-PLYP-D3(BJ)": -0.34, "CCSD(T)": -0.38}, {"member": "e⁻ + BiCl2 → BiCl + Cl⁻", "ωB97M-V": -0.83, "PBE0-D3(BJ)": -0.74, "r²SCAN-D4": -0.76, "B2GP-PLYP-D3(BJ)": -0.8, "CCSD(T)": -0.87}, {"member": "e⁻ + Cl2O → ClO + Cl⁻", "ωB97M-V": -2.13, "PBE0-D3(BJ)": -2.17, "r²SCAN-D4": -2.24, "B2GP-PLYP-D3(BJ)": -2.14, "CCSD(T)": -2.1}, {"member": "e⁻ + SCl2 → SCl + Cl⁻", "ωB97M-V": -0.96, "PBE0-D3(BJ)": -0.92, "r²SCAN-D4": -0.98, "B2GP-PLYP-D3(BJ)": -1.04, "CCSD(T)": -1.01}, {"member": "e⁻ + SeCl2 → SeCl + Cl⁻", "ωB97M-V": -1.13, "PBE0-D3(BJ)": -1.01, "r²SCAN-D4": -1.06, "B2GP-PLYP-D3(BJ)": -1.12, "CCSD(T)": -1.09}, {"member": "e⁻ + TeCl2 → TeCl + Cl⁻", "ωB97M-V": -1.08, "PBE0-D3(BJ)": -0.96, "r²SCAN-D4": -1.01, "B2GP-PLYP-D3(BJ)": -1.04, "CCSD(T)": -1.02}, {"member": "e⁻ + ICl2 → ICl + Cl⁻", "ωB97M-V": -2.76, "PBE0-D3(BJ)": -2.42, "r²SCAN-D4": -2.3, "B2GP-PLYP-D3(BJ)": -2.65, "CCSD(T)": -2.74}], "agreement": {"margin": 0.05, "all methods": {"on_each_member's_sign": {"agree": 47, "disagree": 2}, "on_each_pair's_order": {"agree": 1034, "disagree": 81, "too_close_to_tell": 61}}, "PBE0-D3(BJ) against ωB97M-V": {"on_each_member's_sign": {"agree": 47, "disagree": 2}, "on_each_pair's_order": {"agree": 1101, "disagree": 28, "too_close_to_tell": 47}, "mean_difference": 0.117, "mean_absolute_difference_as_percent_of_the_mean_size": 15.5, "mean_absolute_difference_in_changes_between_members_as_percent_of_their_mean_size": 13.9}, "r²SCAN-D4 against ωB97M-V": {"on_each_member's_sign": {"agree": 47, "disagree": 2}, "on_each_pair's_order": {"agree": 1068, "disagree": 57, "too_close_to_tell": 51}, "mean_difference": 0.187, "mean_absolute_difference_as_percent_of_the_mean_size": 22.4, "mean_absolute_difference_in_changes_between_members_as_percent_of_their_mean_size": 21.8}, "B2GP-PLYP-D3(BJ) against ωB97M-V": {"on_each_member's_sign": {"agree": 47, "disagree": 0, "too_close_to_tell": 2}, "on_each_pair's_order": {"agree": 1093, "disagree": 29, "too_close_to_tell": 54}, "mean_difference": 0.0571, "mean_absolute_difference_as_percent_of_the_mean_size": 13.4, "mean_absolute_difference_in_changes_between_members_as_percent_of_their_mean_size": 13.9}, "CCSD(T) against ωB97M-V": {"on_each_member's_sign": {"agree": 48, "disagree": 0, "too_close_to_tell": 1}, "on_each_pair's_order": {"agree": 1100, "disagree": 17, "too_close_to_tell": 59}, "mean_difference": 0.0555, "mean_absolute_difference_as_percent_of_the_mean_size": 9.4, "mean_absolute_difference_in_changes_between_members_as_percent_of_their_mean_size": 9.6}}}, {"quantity": "the threshold at 0 K of dissociative ionisation, in eV", "methods_and_checks": ["A threshold is the least energy that an electron has to bring for the parts at rest, with no barrier or resonance calculated, and a negative one means that the step gives out energy. Single points in PySCF, in a triple-zeta basis with diffuse functions (quadruple zeta for CCSD(T)), on ωB97X-D3(BJ) structures, with a shared spin–orbit shift and, unless the value is vertical, zero-point energy. A member may never have been made. Each ion has the lowest form that any start reached. Other isomers weren't searched for, and may lie lower. The check that follows covers only the members that are marked as within it. On 16 measured thresholds of dissociative ionisation (of halomethanes, three hydrides and three carbonyls), ωB97M-V is off by a mean of 0.25 eV (2.1%), which passes the limit of 3% that was set beforehand, as do its trends."], "members": [{"member": "e⁻ + BeCl2 → BeCl⁺ + Cl + 2 e⁻", "ωB97M-V": 14.17, "PBE0-D3(BJ)": 14.22, "r²SCAN-D4": 14.21, "B2GP-PLYP-D3(BJ)": 14.15, "CCSD(T)": 14.25}, {"member": "e⁻ + CaCl2 → CaCl⁺ + Cl + 2 e⁻", "ωB97M-V": 10.91, "PBE0-D3(BJ)": 10.83, "r²SCAN-D4": 10.85, "B2GP-PLYP-D3(BJ)": 10.85, "CCSD(T)": 10.98}, {"member": "e⁻ + SrCl2 → SrCl⁺ + Cl + 2 e⁻", "ωB97M-V": 10.45, "PBE0-D3(BJ)": 10.37, "r²SCAN-D4": 10.4, "B2GP-PLYP-D3(BJ)": 10.38, "CCSD(T)": 10.44}, {"member": "e⁻ + BaCl2 → BaCl⁺ + Cl + 2 e⁻", "ωB97M-V": 9.96, "PBE0-D3(BJ)": 9.9, "r²SCAN-D4": 9.94, "B2GP-PLYP-D3(BJ)": 9.86, "CCSD(T)": 9.93}, {"member": "e⁻ + ScCl2 → ScCl⁺ + Cl + 2 e⁻", "ωB97M-V": 11.44, "PBE0-D3(BJ)": 11.39, "r²SCAN-D4": 11.58, "B2GP-PLYP-D3(BJ)": 11.47, "CCSD(T)": 11.5}, {"member": "e⁻ + YCl2 → YCl⁺ + Cl + 2 e⁻", "ωB97M-V": 11.46, "PBE0-D3(BJ)": 11.47, "r²SCAN-D4": 11.57, "B2GP-PLYP-D3(BJ)": 11.46, "CCSD(T)": 11.46}, {"member": "e⁻ + LaCl2 → LaCl⁺ + Cl + 2 e⁻", "ωB97M-V": 10.8, "PBE0-D3(BJ)": 10.86, "r²SCAN-D4": 10.93, "B2GP-PLYP-D3(BJ)": 10.94, "CCSD(T)": 10.86}, {"member": "e⁻ + LuCl2 → LuCl⁺ + Cl + 2 e⁻", "ωB97M-V": 11.57, "PBE0-D3(BJ)": 11.51, "r²SCAN-D4": 11.68, "B2GP-PLYP-D3(BJ)": 11.4, "CCSD(T)": 11.46}, {"member": "e⁻ + ZrCl2 → ZrCl⁺ + Cl + 2 e⁻", "ωB97M-V": 11.88, "PBE0-D3(BJ)": 11.89, "r²SCAN-D4": 11.95, "B2GP-PLYP-D3(BJ)": 11.9, "CCSD(T)": 11.92}, {"member": "e⁻ + HfCl2 → HfCl⁺ + Cl + 2 e⁻", "note": "In the reference determinant of CCSD(T), HfCl2 is a mixture of spins (⟨S²⟩ is 0.51, against 0.00 for a pure singlet), which makes CCSD(T) and B2GP-PLYP-D3(BJ) less sure. In ωB97M-V, HfCl⁺ is a mixture of spins (⟨S²⟩ is 0.39, against 0.00 for a pure singlet), and no energy is corrected for that.", "ωB97M-V": 12.24, "PBE0-D3(BJ)": 12.17, "r²SCAN-D4": 12.23, "B2GP-PLYP-D3(BJ)": 12.21, "CCSD(T)": 12.23}, {"member": "e⁻ + VCl2 → VCl⁺ + Cl + 2 e⁻", "ωB97M-V": 12.13, "PBE0-D3(BJ)": 12.2, "r²SCAN-D4": 12.32, "B2GP-PLYP-D3(BJ)": 12.16, "CCSD(T)": 12.34}, {"member": "e⁻ + NbCl2 → NbCl⁺ + Cl + 2 e⁻", "ωB97M-V": 12.17, "PBE0-D3(BJ)": 12.21, "r²SCAN-D4": 12.3, "B2GP-PLYP-D3(BJ)": 12.22, "CCSD(T)": 12.26}, {"member": "e⁻ + TaCl2 → TaCl⁺ + Cl + 2 e⁻", "note": "The methods disagree on the spin of TaCl2: the doublet is lower in ωB97M-V, by up to 0.03 eV. The relaxed TaCl2 is taken as the quartet in every method.", "ωB97M-V": 12.53, "PBE0-D3(BJ)": 12.54, "r²SCAN-D4": 12.61, "B2GP-PLYP-D3(BJ)": 12.57, "CCSD(T)": 12.56}, {"member": "e⁻ + CrCl2 → CrCl⁺ + Cl + 2 e⁻", "ωB97M-V": 12.01, "PBE0-D3(BJ)": 12.08, "r²SCAN-D4": 12.29, "B2GP-PLYP-D3(BJ)": 12.0, "CCSD(T)": 12.12}, {"member": "e⁻ + MoCl2 → MoCl⁺ + Cl + 2 e⁻", "ωB97M-V": 11.93, "PBE0-D3(BJ)": 12.03, "r²SCAN-D4": 12.27, "B2GP-PLYP-D3(BJ)": 11.99, "CCSD(T)": 12.06}, {"member": "e⁻ + WCl2 → WCl⁺ + Cl + 2 e⁻", "note": "The triplet of WCl2 lies too close to its quintet to be sure of its spin.", "ωB97M-V": 12.46, "PBE0-D3(BJ)": 12.47, "r²SCAN-D4": 12.54, "B2GP-PLYP-D3(BJ)": 12.43, "CCSD(T)": 12.39}, {"member": "e⁻ + MnCl2 → MnCl⁺ + Cl + 2 e⁻", "ωB97M-V": 12.36, "PBE0-D3(BJ)": 12.34, "r²SCAN-D4": 12.44, "B2GP-PLYP-D3(BJ)": 12.32, "CCSD(T)": 12.39}, {"member": "e⁻ + ReCl2 → ReCl⁺ + Cl + 2 e⁻", "ωB97M-V": 12.39, "PBE0-D3(BJ)": 12.38, "r²SCAN-D4": 12.43, "B2GP-PLYP-D3(BJ)": 12.35, "CCSD(T)": 12.34}, {"member": "e⁻ + FeCl2 → FeCl⁺ + Cl + 2 e⁻", "ωB97M-V": 12.63, "PBE0-D3(BJ)": 12.61, "r²SCAN-D4": 12.71, "B2GP-PLYP-D3(BJ)": 12.6, "CCSD(T)": 12.69}, {"member": "e⁻ + RuCl2 → RuCl⁺ + Cl + 2 e⁻", "ωB97M-V": 12.11, "PBE0-D3(BJ)": 12.15, "r²SCAN-D4": 12.27, "B2GP-PLYP-D3(BJ)": 12.09, "CCSD(T)": 12.17}, {"member": "e⁻ + CoCl2 → CoCl⁺ + Cl + 2 e⁻", "ωB97M-V": 12.91, "PBE0-D3(BJ)": 12.84, "r²SCAN-D4": 13.04, "B2GP-PLYP-D3(BJ)": 12.85, "CCSD(T)": 12.97}, {"member": "e⁻ + RhCl2 → RhCl⁺ + Cl + 2 e⁻", "ωB97M-V": 12.08, "PBE0-D3(BJ)": 12.13, "r²SCAN-D4": 12.25, "B2GP-PLYP-D3(BJ)": 12.03, "CCSD(T)": 12.13}, {"member": "e⁻ + IrCl2 → IrCl⁺ + Cl + 2 e⁻", "ωB97M-V": 12.94, "PBE0-D3(BJ)": 12.98, "r²SCAN-D4": 13.23, "B2GP-PLYP-D3(BJ)": 13.0, "CCSD(T)": 12.99}, {"member": "e⁻ + NiCl2 → NiCl⁺ + Cl + 2 e⁻", "ωB97M-V": 12.96, "PBE0-D3(BJ)": 12.95, "r²SCAN-D4": 13.1, "B2GP-PLYP-D3(BJ)": 12.98, "CCSD(T)": 13.1}, {"member": "e⁻ + PdCl2 → PdCl⁺ + Cl + 2 e⁻", "ωB97M-V": 11.88, "PBE0-D3(BJ)": 12.04, "r²SCAN-D4": 12.27, "B2GP-PLYP-D3(BJ)": 11.96, "CCSD(T)": 11.96}, {"member": "e⁻ + PtCl2 → PtCl⁺ + Cl + 2 e⁻", "ωB97M-V": 12.9, "PBE0-D3(BJ)": 13.12, "r²SCAN-D4": 13.49, "B2GP-PLYP-D3(BJ)": 13.03, "CCSD(T)": 13.11}, {"member": "e⁻ + CuCl2 → CuCl⁺ + Cl + 2 e⁻", "note": "The double hybrid lies 0.62 eV outside the other functionals' range for this value. Either side may be wrong, as where one determinant describes a species badly.", "ωB97M-V": 12.58, "PBE0-D3(BJ)": 12.7, "r²SCAN-D4": 13.03, "B2GP-PLYP-D3(BJ)": 11.96, "CCSD(T)": 12.61}, {"member": "e⁻ + AuCl2 → AuCl⁺ + Cl + 2 e⁻", "ωB97M-V": 12.63, "PBE0-D3(BJ)": 12.92, "r²SCAN-D4": 13.29, "B2GP-PLYP-D3(BJ)": 12.84, "CCSD(T)": 12.74}, {"member": "e⁻ + ZnCl2 → ZnCl⁺ + Cl + 2 e⁻", "ωB97M-V": 13.28, "PBE0-D3(BJ)": 13.29, "r²SCAN-D4": 13.49, "B2GP-PLYP-D3(BJ)": 13.23, "CCSD(T)": 13.34}, {"member": "e⁻ + CdCl2 → CdCl⁺ + Cl + 2 e⁻", "ωB97M-V": 12.5, "PBE0-D3(BJ)": 12.5, "r²SCAN-D4": 12.63, "B2GP-PLYP-D3(BJ)": 12.47, "CCSD(T)": 12.52}, {"member": "e⁻ + BCl2 → BCl⁺ + Cl + 2 e⁻", "ωB97M-V": 13.32, "PBE0-D3(BJ)": 13.48, "r²SCAN-D4": 13.45, "B2GP-PLYP-D3(BJ)": 13.26, "CCSD(T)": 13.28}, {"member": "e⁻ + AlCl2 → AlCl⁺ + Cl + 2 e⁻", "ωB97M-V": 12.13, "PBE0-D3(BJ)": 12.24, "r²SCAN-D4": 12.31, "B2GP-PLYP-D3(BJ)": 12.13, "CCSD(T)": 12.2}, {"member": "e⁻ + GaCl2 → GaCl⁺ + Cl + 2 e⁻", "ωB97M-V": 11.89, "PBE0-D3(BJ)": 11.92, "r²SCAN-D4": 12.07, "B2GP-PLYP-D3(BJ)": 11.85, "CCSD(T)": 11.89}, {"member": "e⁻ + CCl2 → CCl⁺ + Cl + 2 e⁻", "note": "It's within the check.", "ωB97M-V": 12.14, "PBE0-D3(BJ)": 12.43, "r²SCAN-D4": 12.45, "B2GP-PLYP-D3(BJ)": 12.1, "CCSD(T)": 12.05}, {"member": "e⁻ + SiCl2 → SiCl⁺ + Cl + 2 e⁻", "ωB97M-V": 11.66, "PBE0-D3(BJ)": 11.85, "r²SCAN-D4": 11.92, "B2GP-PLYP-D3(BJ)": 11.66, "CCSD(T)": 11.71}, {"member": "e⁻ + GeCl2 → GeCl⁺ + Cl + 2 e⁻", "ωB97M-V": 11.38, "PBE0-D3(BJ)": 11.49, "r²SCAN-D4": 11.6, "B2GP-PLYP-D3(BJ)": 11.38, "CCSD(T)": 11.4}, {"member": "e⁻ + SnCl2 → SnCl⁺ + Cl + 2 e⁻", "ωB97M-V": 11.07, "PBE0-D3(BJ)": 11.11, "r²SCAN-D4": 11.21, "B2GP-PLYP-D3(BJ)": 11.03, "CCSD(T)": 11.06}, {"member": "e⁻ + PbCl2 → PbCl⁺ + Cl + 2 e⁻", "ωB97M-V": 10.8, "PBE0-D3(BJ)": 10.83, "r²SCAN-D4": 10.93, "B2GP-PLYP-D3(BJ)": 10.77, "CCSD(T)": 10.77}, {"member": "e⁻ + NCl2 → NCl⁺ + Cl + 2 e⁻", "ωB97M-V": 12.77, "PBE0-D3(BJ)": 13.0, "r²SCAN-D4": 13.01, "B2GP-PLYP-D3(BJ)": 12.68, "CCSD(T)": 12.65}, {"member": "e⁻ + PCl2 → PCl⁺ + Cl + 2 e⁻", "ωB97M-V": 12.43, "PBE0-D3(BJ)": 12.64, "r²SCAN-D4": 12.69, "B2GP-PLYP-D3(BJ)": 12.39, "CCSD(T)": 12.4}, {"member": "e⁻ + AsCl2 → AsCl⁺ + Cl + 2 e⁻", "ωB97M-V": 12.05, "PBE0-D3(BJ)": 12.2, "r²SCAN-D4": 12.29, "B2GP-PLYP-D3(BJ)": 12.01, "CCSD(T)": 12.02}, {"member": "e⁻ + SbCl2 → SbCl⁺ + Cl + 2 e⁻", "ωB97M-V": 11.58, "PBE0-D3(BJ)": 11.66, "r²SCAN-D4": 11.74, "B2GP-PLYP-D3(BJ)": 11.51, "CCSD(T)": 11.52}, {"member": "e⁻ + BiCl2 → BiCl⁺ + Cl + 2 e⁻", "ωB97M-V": 10.93, "PBE0-D3(BJ)": 11.0, "r²SCAN-D4": 11.07, "B2GP-PLYP-D3(BJ)": 10.86, "CCSD(T)": 10.82}, {"member": "e⁻ + Cl2O → ClO⁺ + Cl + 2 e⁻", "ωB97M-V": 12.27, "PBE0-D3(BJ)": 12.13, "r²SCAN-D4": 12.0, "B2GP-PLYP-D3(BJ)": 12.09, "CCSD(T)": 12.23}, {"member": "e⁻ + SCl2 → SCl⁺ + Cl + 2 e⁻", "ωB97M-V": 12.21, "PBE0-D3(BJ)": 12.13, "r²SCAN-D4": 12.04, "B2GP-PLYP-D3(BJ)": 11.98, "CCSD(T)": 12.11}, {"member": "e⁻ + SeCl2 → SeCl⁺ + Cl + 2 e⁻", "ωB97M-V": 11.79, "PBE0-D3(BJ)": 11.79, "r²SCAN-D4": 11.75, "B2GP-PLYP-D3(BJ)": 11.66, "CCSD(T)": 11.76}, {"member": "e⁻ + TeCl2 → TeCl⁺ + Cl + 2 e⁻", "ωB97M-V": 11.4, "PBE0-D3(BJ)": 11.39, "r²SCAN-D4": 11.34, "B2GP-PLYP-D3(BJ)": 11.28, "CCSD(T)": 11.35}, {"member": "e⁻ + ICl2 → ICl⁺ + Cl + 2 e⁻", "ωB97M-V": 10.77, "PBE0-D3(BJ)": 10.99, "r²SCAN-D4": 11.12, "B2GP-PLYP-D3(BJ)": 10.77, "CCSD(T)": 10.75}], "agreement": {"margin": 0.05, "all methods": {"on_each_member's_sign": {"agree": 48, "disagree": 0}, "on_each_pair's_order": {"agree": 960, "disagree": 71, "too_close_to_tell": 97}}, "PBE0-D3(BJ) against ωB97M-V": {"on_each_member's_sign": {"agree": 48, "disagree": 0}, "on_each_pair's_order": {"agree": 1030, "disagree": 20, "too_close_to_tell": 78}, "mean_difference": 0.0525, "mean_absolute_difference_as_percent_of_the_mean_size": 0.7, "mean_absolute_difference_in_changes_between_members_as_percent_of_their_mean_size": 12.6}, "r²SCAN-D4 against ωB97M-V": {"on_each_member's_sign": {"agree": 48, "disagree": 0}, "on_each_pair's_order": {"agree": 1000, "disagree": 37, "too_close_to_tell": 91}, "mean_difference": 0.156, "mean_absolute_difference_as_percent_of_the_mean_size": 1.5, "mean_absolute_difference_in_changes_between_members_as_percent_of_their_mean_size": 20.1}, "B2GP-PLYP-D3(BJ) against ωB97M-V": {"on_each_member's_sign": {"agree": 48, "disagree": 0}, "on_each_pair's_order": {"agree": 1030, "disagree": 24, "too_close_to_tell": 74}, "mean_difference": -0.0363, "mean_absolute_difference_as_percent_of_the_mean_size": 0.6, "mean_absolute_difference_in_changes_between_members_as_percent_of_their_mean_size": 11.7}, "CCSD(T) against ωB97M-V": {"on_each_member's_sign": {"agree": 48, "disagree": 0}, "on_each_pair's_order": {"agree": 1047, "disagree": 8, "too_close_to_tell": 73}, "mean_difference": 0.0196, "mean_absolute_difference_as_percent_of_the_mean_size": 0.5, "mean_absolute_difference_in_changes_between_members_as_percent_of_their_mean_size": 9.5}}}, {"quantity": "the threshold at 0 K of dissociative attachment, with the electron on what remains, in eV", "methods_and_checks": ["A threshold is the least energy that an electron has to bring for the parts at rest, with no barrier or resonance calculated, and a negative one means that the step gives out energy. Single points in PySCF, in a triple-zeta basis with diffuse functions (quadruple zeta for CCSD(T)), on ωB97X-D3(BJ) structures, with a shared spin–orbit shift and, unless the value is vertical, zero-point energy. A member may never have been made. Each ion has the lowest form that any start reached. Other isomers weren't searched for, and may lie lower. Thresholds of attachment aren't checked against measurements."], "members": [{"member": "e⁻ + BeCl2 → BeCl⁻ + Cl", "ωB97M-V": 4.43, "PBE0-D3(BJ)": 4.38, "r²SCAN-D4": 4.49, "B2GP-PLYP-D3(BJ)": 4.4, "CCSD(T)": 4.35}, {"member": "e⁻ + CaCl2 → CaCl⁻ + Cl", "ωB97M-V": 3.79, "PBE0-D3(BJ)": 3.71, "r²SCAN-D4": 3.96, "B2GP-PLYP-D3(BJ)": 3.65, "CCSD(T)": 3.68}, {"member": "e⁻ + SrCl2 → SrCl⁻ + Cl", "ωB97M-V": 3.78, "PBE0-D3(BJ)": 3.69, "r²SCAN-D4": 3.92, "B2GP-PLYP-D3(BJ)": 3.66, "CCSD(T)": 3.61}, {"member": "e⁻ + BaCl2 → BaCl⁻ + Cl", "ωB97M-V": 4.07, "PBE0-D3(BJ)": 3.99, "r²SCAN-D4": 4.22, "B2GP-PLYP-D3(BJ)": 3.91, "CCSD(T)": 3.86}, {"member": "e⁻ + ScCl2 → ScCl⁻ + Cl", "ωB97M-V": 3.87, "PBE0-D3(BJ)": 3.83, "r²SCAN-D4": 4.05, "B2GP-PLYP-D3(BJ)": 3.84, "CCSD(T)": 3.66}, {"member": "e⁻ + YCl2 → YCl⁻ + Cl", "ωB97M-V": 4.35, "PBE0-D3(BJ)": 4.34, "r²SCAN-D4": 4.36, "B2GP-PLYP-D3(BJ)": 4.47, "CCSD(T)": 4.23}, {"member": "e⁻ + LaCl2 → LaCl⁻ + Cl", "note": "In the reference determinant of B2GP-PLYP-D3(BJ), LaCl⁻ is a mixture of spins (⟨S²⟩ is 1.04, against 0.75 for a pure doublet), which makes B2GP-PLYP-D3(BJ) less sure.", "ωB97M-V": 4.29, "PBE0-D3(BJ)": 4.25, "r²SCAN-D4": 4.31, "B2GP-PLYP-D3(BJ)": 4.35, "CCSD(T)": 4.04}, {"member": "e⁻ + LuCl2 → LuCl⁻ + Cl", "ωB97M-V": 4.15, "PBE0-D3(BJ)": 4.11, "r²SCAN-D4": 4.3, "B2GP-PLYP-D3(BJ)": 4.15, "CCSD(T)": 3.95}, {"member": "e⁻ + ZrCl2 → ZrCl⁻ + Cl", "note": "In the reference determinant of B2GP-PLYP-D3(BJ), ZrCl⁻ is a mixture of spins (⟨S²⟩ is 2.22, against 2.00 for a pure triplet), which makes B2GP-PLYP-D3(BJ) less sure.", "ωB97M-V": 4.23, "PBE0-D3(BJ)": 4.32, "r²SCAN-D4": 4.39, "B2GP-PLYP-D3(BJ)": 4.37, "CCSD(T)": 4.15}, {"member": "e⁻ + HfCl2 → HfCl⁻ + Cl", "note": "In the reference determinant of CCSD(T), HfCl2 is a mixture of spins (⟨S²⟩ is 0.51, against 0.00 for a pure singlet), which makes CCSD(T) and B2GP-PLYP-D3(BJ) less sure.", "ωB97M-V": 4.93, "PBE0-D3(BJ)": 4.74, "r²SCAN-D4": 4.8, "B2GP-PLYP-D3(BJ)": 4.88, "CCSD(T)": 4.78}, {"member": "e⁻ + VCl2 → VCl⁻ + Cl", "ωB97M-V": 3.57, "PBE0-D3(BJ)": 3.76, "r²SCAN-D4": 3.89, "B2GP-PLYP-D3(BJ)": 3.65, "CCSD(T)": 3.69}, {"member": "e⁻ + NbCl2 → NbCl⁻ + Cl", "note": "The quartet of NbCl⁻ lies too close to its sextet to be sure of its spin.", "ωB97M-V": 3.99, "PBE0-D3(BJ)": 3.84, "r²SCAN-D4": 3.83, "B2GP-PLYP-D3(BJ)": 4.15, "CCSD(T)": 4.05}, {"member": "e⁻ + TaCl2 → TaCl⁻ + Cl", "note": "The methods disagree on the spin of TaCl2: the doublet is lower in ωB97M-V, by up to 0.03 eV. The relaxed TaCl2 is taken as the quartet in every method. The spin–orbit shift, which is only rough for a transition metal's ions, is 0.40 eV for this value.", "ωB97M-V": 3.79, "PBE0-D3(BJ)": 4.05, "r²SCAN-D4": 4.19, "B2GP-PLYP-D3(BJ)": 3.99, "CCSD(T)": 3.86}, {"member": "e⁻ + CrCl2 → CrCl⁻ + Cl", "note": "The quintet of CrCl⁻ lies too close to its septet to be sure of its spin.", "ωB97M-V": 2.77, "PBE0-D3(BJ)": 2.62, "r²SCAN-D4": 2.65, "B2GP-PLYP-D3(BJ)": 2.69, "CCSD(T)": 2.81}, {"member": "e⁻ + MoCl2 → MoCl⁻ + Cl", "note": "The quintet of MoCl⁻ lies too close to its septet to be sure of its spin.", "ωB97M-V": 2.82, "PBE0-D3(BJ)": 2.76, "r²SCAN-D4": 2.79, "B2GP-PLYP-D3(BJ)": 2.88, "CCSD(T)": 2.69}, {"member": "e⁻ + WCl2 → WCl⁻ + Cl", "note": "The triplet of WCl2 lies too close to its quintet to be sure of its spin.", "ωB97M-V": 2.87, "PBE0-D3(BJ)": 3.14, "r²SCAN-D4": 3.27, "B2GP-PLYP-D3(BJ)": 3.04, "CCSD(T)": 2.81}, {"member": "e⁻ + MnCl2 → MnCl⁻ + Cl", "ωB97M-V": 3.06, "PBE0-D3(BJ)": 3.27, "r²SCAN-D4": 3.4, "B2GP-PLYP-D3(BJ)": 3.11, "CCSD(T)": 3.09}, {"member": "e⁻ + ReCl2 → ReCl⁻ + Cl", "ωB97M-V": 2.7, "PBE0-D3(BJ)": 3.07, "r²SCAN-D4": 3.18, "B2GP-PLYP-D3(BJ)": 2.84, "CCSD(T)": 2.7}, {"member": "e⁻ + FeCl2 → FeCl⁻ + Cl", "ωB97M-V": 3.05, "PBE0-D3(BJ)": 3.12, "r²SCAN-D4": 3.07, "B2GP-PLYP-D3(BJ)": 3.12, "CCSD(T)": 3.05}, {"member": "e⁻ + RuCl2 → RuCl⁻ + Cl", "ωB97M-V": 2.57, "PBE0-D3(BJ)": 2.67, "r²SCAN-D4": 2.71, "B2GP-PLYP-D3(BJ)": 2.52, "CCSD(T)": 2.48}, {"member": "e⁻ + CoCl2 → CoCl⁻ + Cl", "ωB97M-V": 2.8, "PBE0-D3(BJ)": 2.79, "r²SCAN-D4": 2.77, "B2GP-PLYP-D3(BJ)": 2.89, "CCSD(T)": 2.85}, {"member": "e⁻ + RhCl2 → RhCl⁻ + Cl", "note": "In ωB97M-V, RhCl⁻ is a mixture of spins (⟨S²⟩ is 1.00, against 0.75 for a pure doublet), and no energy is corrected for that.", "ωB97M-V": 1.55, "PBE0-D3(BJ)": 1.73, "r²SCAN-D4": 1.83, "B2GP-PLYP-D3(BJ)": 1.58, "CCSD(T)": 1.6}, {"member": "e⁻ + IrCl2 → IrCl⁻ + Cl", "note": "The doublet of IrCl⁻ lies too close to its quartet to be sure of its spin.", "ωB97M-V": 2.16, "PBE0-D3(BJ)": 2.18, "r²SCAN-D4": 2.24, "B2GP-PLYP-D3(BJ)": 2.03, "CCSD(T)": 1.97}, {"member": "e⁻ + NiCl2 → NiCl⁻ + Cl", "note": "The methods disagree on the spin of NiCl⁻: the singlet is lower in B2GP-PLYP-D3(BJ), by up to 0.49 eV. The relaxed NiCl⁻ is taken as the triplet in every method.", "ωB97M-V": 2.4, "PBE0-D3(BJ)": 2.46, "r²SCAN-D4": 2.64, "B2GP-PLYP-D3(BJ)": 2.61, "CCSD(T)": 2.52}, {"member": "e⁻ + PdCl2 → PdCl⁻ + Cl", "ωB97M-V": 0.16, "PBE0-D3(BJ)": 0.48, "r²SCAN-D4": 0.74, "B2GP-PLYP-D3(BJ)": -0.01, "CCSD(T)": 0.11}, {"member": "e⁻ + PtCl2 → PtCl⁻ + Cl", "ωB97M-V": 1.31, "PBE0-D3(BJ)": 1.48, "r²SCAN-D4": 1.77, "B2GP-PLYP-D3(BJ)": 1.11, "CCSD(T)": 1.14}, {"member": "e⁻ + CuCl2 → CuCl⁻ + Cl", "note": "The double hybrid lies 0.75 eV outside the other functionals' range for this value. Either side may be wrong, as where one determinant describes a species badly.", "ωB97M-V": 1.26, "PBE0-D3(BJ)": 1.36, "r²SCAN-D4": 1.64, "B2GP-PLYP-D3(BJ)": 0.51, "CCSD(T)": 1.15}, {"member": "e⁻ + AuCl2 → AuCl⁻ + Cl", "ωB97M-V": 0.33, "PBE0-D3(BJ)": 0.54, "r²SCAN-D4": 0.74, "B2GP-PLYP-D3(BJ)": 0.32, "CCSD(T)": 0.2}, {"member": "e⁻ + ZnCl2 → ZnCl⁻ + Cl", "ωB97M-V": 2.25, "PBE0-D3(BJ)": 2.26, "r²SCAN-D4": 2.32, "B2GP-PLYP-D3(BJ)": 2.21, "CCSD(T)": 2.32}, {"member": "e⁻ + CdCl2 → CdCl⁻ + Cl", "ωB97M-V": 1.66, "PBE0-D3(BJ)": 1.6, "r²SCAN-D4": 1.61, "B2GP-PLYP-D3(BJ)": 1.45, "CCSD(T)": 1.48}, {"member": "e⁻ + BCl2 → BCl⁻ + Cl", "ωB97M-V": 3.51, "PBE0-D3(BJ)": 3.65, "r²SCAN-D4": 3.7, "B2GP-PLYP-D3(BJ)": 3.59, "CCSD(T)": 3.42}, {"member": "e⁻ + AlCl2 → AlCl⁻ + Cl", "ωB97M-V": 2.83, "PBE0-D3(BJ)": 2.84, "r²SCAN-D4": 3.01, "B2GP-PLYP-D3(BJ)": 2.9, "CCSD(T)": 2.81}, {"member": "e⁻ + GaCl2 → GaCl⁻ + Cl", "ωB97M-V": 1.81, "PBE0-D3(BJ)": 1.84, "r²SCAN-D4": 1.92, "B2GP-PLYP-D3(BJ)": 1.84, "CCSD(T)": 1.77}, {"member": "e⁻ + CCl2 → CCl⁻ + Cl", "ωB97M-V": 2.19, "PBE0-D3(BJ)": 2.08, "r²SCAN-D4": 1.99, "B2GP-PLYP-D3(BJ)": 2.03, "CCSD(T)": 2.1}, {"member": "e⁻ + SiCl2 → SiCl⁻ + Cl", "ωB97M-V": 3.43, "PBE0-D3(BJ)": 3.1, "r²SCAN-D4": 3.07, "B2GP-PLYP-D3(BJ)": 3.22, "CCSD(T)": 3.18}, {"member": "e⁻ + GeCl2 → GeCl⁻ + Cl", "ωB97M-V": 2.85, "PBE0-D3(BJ)": 2.74, "r²SCAN-D4": 2.72, "B2GP-PLYP-D3(BJ)": 2.8, "CCSD(T)": 2.73}, {"member": "e⁻ + SnCl2 → SnCl⁻ + Cl", "ωB97M-V": 2.61, "PBE0-D3(BJ)": 2.54, "r²SCAN-D4": 2.52, "B2GP-PLYP-D3(BJ)": 2.6, "CCSD(T)": 2.53}, {"member": "e⁻ + PbCl2 → PbCl⁻ + Cl", "ωB97M-V": 2.17, "PBE0-D3(BJ)": 2.15, "r²SCAN-D4": 2.14, "B2GP-PLYP-D3(BJ)": 2.19, "CCSD(T)": 2.12}, {"member": "e⁻ + NCl2 → NCl⁻ + Cl", "note": "In ωB97M-V the form found of NCl⁻ lies 0.07 eV above N and Cl⁻, so it's at best metastable, and a loose complex of those would be lower.", "ωB97M-V": 1.28, "PBE0-D3(BJ)": 1.42, "r²SCAN-D4": 1.44, "B2GP-PLYP-D3(BJ)": 1.2, "CCSD(T)": 1.22}, {"member": "e⁻ + PCl2 → PCl⁻ + Cl", "ωB97M-V": 2.22, "PBE0-D3(BJ)": 2.29, "r²SCAN-D4": 2.32, "B2GP-PLYP-D3(BJ)": 2.17, "CCSD(T)": 2.09}, {"member": "e⁻ + AsCl2 → AsCl⁻ + Cl", "ωB97M-V": 1.86, "PBE0-D3(BJ)": 1.96, "r²SCAN-D4": 2.0, "B2GP-PLYP-D3(BJ)": 1.86, "CCSD(T)": 1.78}, {"member": "e⁻ + SbCl2 → SbCl⁻ + Cl", "ωB97M-V": 1.67, "PBE0-D3(BJ)": 1.76, "r²SCAN-D4": 1.81, "B2GP-PLYP-D3(BJ)": 1.7, "CCSD(T)": 1.63}, {"member": "e⁻ + BiCl2 → BiCl⁻ + Cl", "ωB97M-V": 1.03, "PBE0-D3(BJ)": 1.14, "r²SCAN-D4": 1.21, "B2GP-PLYP-D3(BJ)": 1.08, "CCSD(T)": 0.99}, {"member": "e⁻ + Cl2O → ClO⁻ + Cl", "ωB97M-V": -0.74, "PBE0-D3(BJ)": -0.72, "r²SCAN-D4": -0.73, "B2GP-PLYP-D3(BJ)": -0.88, "CCSD(T)": -0.83}, {"member": "e⁻ + SCl2 → SCl⁻ + Cl", "ωB97M-V": 0.15, "PBE0-D3(BJ)": 0.25, "r²SCAN-D4": 0.25, "B2GP-PLYP-D3(BJ)": 0.05, "CCSD(T)": 0.03}, {"member": "e⁻ + SeCl2 → SeCl⁻ + Cl", "ωB97M-V": 0.06, "PBE0-D3(BJ)": 0.17, "r²SCAN-D4": 0.18, "B2GP-PLYP-D3(BJ)": 0.02, "CCSD(T)": -0.01}, {"member": "e⁻ + TeCl2 → TeCl⁻ + Cl", "ωB97M-V": 0.21, "PBE0-D3(BJ)": 0.3, "r²SCAN-D4": 0.32, "B2GP-PLYP-D3(BJ)": 0.2, "CCSD(T)": 0.18}, {"member": "e⁻ + ICl2 → ICl⁻ + Cl", "ωB97M-V": -1.66, "PBE0-D3(BJ)": -1.44, "r²SCAN-D4": -1.4, "B2GP-PLYP-D3(BJ)": -1.65, "CCSD(T)": -1.6}], "agreement": {"margin": 0.05, "all methods": {"on_each_member's_sign": {"agree": 45, "disagree": 0, "too_close_to_tell": 3}, "on_each_pair's_order": {"agree": 1042, "disagree": 37, "too_close_to_tell": 49}}, "PBE0-D3(BJ) against ωB97M-V": {"on_each_member's_sign": {"agree": 48, "disagree": 0}, "on_each_pair's_order": {"agree": 1074, "disagree": 12, "too_close_to_tell": 42}, "mean_difference": 0.0452, "mean_absolute_difference_as_percent_of_the_mean_size": 4.6, "mean_absolute_difference_in_changes_between_members_as_percent_of_their_mean_size": 9.5}, "r²SCAN-D4 against ωB97M-V": {"on_each_member's_sign": {"agree": 48, "disagree": 0}, "on_each_pair's_order": {"agree": 1065, "disagree": 21, "too_close_to_tell": 42}, "mean_difference": 0.127, "mean_absolute_difference_as_percent_of_the_mean_size": 7.2, "mean_absolute_difference_in_changes_between_members_as_percent_of_their_mean_size": 12.9}, "B2GP-PLYP-D3(BJ) against ωB97M-V": {"on_each_member's_sign": {"agree": 45, "disagree": 0, "too_close_to_tell": 3}, "on_each_pair's_order": {"agree": 1077, "disagree": 8, "too_close_to_tell": 43}, "mean_difference": -0.024, "mean_absolute_difference_as_percent_of_the_mean_size": 4.0, "mean_absolute_difference_in_changes_between_members_as_percent_of_their_mean_size": 9.1}, "CCSD(T) against ωB97M-V": {"on_each_member's_sign": {"agree": 46, "disagree": 0, "too_close_to_tell": 2}, "on_each_pair's_order": {"agree": 1076, "disagree": 7, "too_close_to_tell": 45}, "mean_difference": -0.0712, "mean_absolute_difference_as_percent_of_the_mean_size": 3.9, "mean_absolute_difference_in_changes_between_members_as_percent_of_their_mean_size": 6.4}}}]}